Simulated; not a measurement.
{"series": "A vacancy of O (4-fold in the interior), in a stack of orthorhombic Hf₀.₅Zr₀.₅O₂ between W(001) electrodes, by its depth", "what_changes": "its depth", "about": "These values are gathered from the members' own records, and the series may have further members that aren't given here. A pair of members is compared in the methods that have both. The methods disagree on it if two put it in opposite orders, each by more than any stated margin, and it's otherwise too close to tell if one is within that margin. Signs are counted likewise. A percentage is null where the mean size is within the margin. Agreement between methods doesn't show that they're right.", "quantities": [{"quantity": "the formation energy at the electrode's Fermi level, with atoms from their elements, in eV", "methods_and_checks": ["Plane-wave PAW DFT, with waves that fade out about a cutoff of 510 eV and end at 561, a shifted 2×2×1 k-mesh and 0.2 eV of Gaussian smearing, extrapolated to none. The meta-GGA r²SCAN relaxed all the atoms, and so did the screened hybrid HSE06 for a defect that was put over 3.5 Å into the oxide. The other values, with the meta-GGA LAK's and the GGA PBEsol's, are single points on r²SCAN's structures. Each functional's last run had a search for lower electronic states, and a free spin unless a note says otherwise. A hybrid gives the oxide the widest gap of these, and is the least suited to the metal. Against 10 measured barriers for electrons, in stacks with stoichiometric interfaces, HSE06 was 1.34 eV off on average (42% of their size), mostly too low. That failed our check, as it did no better between like cases than predicting no change. Against 8 measured barriers for electrons, in stacks with oxidised interfaces, HSE06 was 0.80 eV off on average (25% of their size), mostly too low. That failed our check, as it did no better between like cases than predicting no change. A defect's shift of the barrier had the measured sign in 9 of 9 cases in HSE06, as a median over sites, though 7 of those medians were under 0.1 eV. No formation energy or size of a shift was checked. The cell is neutral, so any charge on the defect comes from the electrodes, whose Fermi level sets it. Every value is for this cell's 7.5 × 10¹³ defects per cm², with no correction to a lone defect. Inside the oxide that density favours smaller charges, lowers a positive defect's levels and raises a negative one's. No value has vibrations or temperature. At interface 2 the electrode has drawn O outwards, so that the oxide's outer layers there are rebuilt and have O vacancies of their own."], "members": [{"member": "2.0 Å from the electrode's outer plane at interface 1, where O82 had two Hf and one W", "note": "The barrier's shift is this form's, and not the defect's in general. In r²SCAN another form is 0.05 eV higher, and at this cell's density shifts it by +0.00 eV instead of +0.12. In PBEsol the oxide's inner atoms hold a little charge at the Fermi level, in the tails of the electrode's states or in states of their own.", "HSE06": 5.62, "LAK": 5.7, "r²SCAN": 5.79, "PBEsol": 5.48}, {"member": "1.9 Å from the electrode's outer plane at interface 2, where O258 had two Zr and one W", "note": "In PBEsol the oxide's inner atoms hold a little charge at the Fermi level, in the tails of the electrode's states or in states of their own.", "HSE06": 5.43, "LAK": 5.31, "r²SCAN": 5.5, "PBEsol": 5.31}], "agreement": {"margin": 0.05, "all methods": {"on_each_member's_sign": {"agree": 2, "disagree": 0}, "on_each_pair's_order": {"agree": 1, "disagree": 0}}, "LAK against HSE06": {"on_each_member's_sign": {"agree": 2, "disagree": 0}, "on_each_pair's_order": {"agree": 1, "disagree": 0}, "mean_difference": -0.02, "mean_absolute_difference_as_percent_of_the_mean_size": 1.8, "mean_absolute_difference_in_changes_between_members_as_percent_of_their_mean_size": 105.3}, "r²SCAN against HSE06": {"on_each_member's_sign": {"agree": 2, "disagree": 0}, "on_each_pair's_order": {"agree": 1, "disagree": 0}, "mean_difference": 0.12, "mean_absolute_difference_as_percent_of_the_mean_size": 2.2, "mean_absolute_difference_in_changes_between_members_as_percent_of_their_mean_size": 52.6}, "PBEsol against HSE06": {"on_each_member's_sign": {"agree": 2, "disagree": 0}, "on_each_pair's_order": {"agree": 1, "disagree": 0}, "mean_difference": -0.13, "mean_absolute_difference_as_percent_of_the_mean_size": 2.4, "mean_absolute_difference_in_changes_between_members_as_percent_of_their_mean_size": 10.5}}}, {"quantity": "the shift of the electron barrier at the nearer interface, in eV", "methods_and_checks": ["Plane-wave PAW DFT, with waves that fade out about a cutoff of 510 eV and end at 561, a shifted 2×2×1 k-mesh and 0.2 eV of Gaussian smearing, extrapolated to none. The meta-GGA r²SCAN relaxed all the atoms, and so did the screened hybrid HSE06 for a defect that was put over 3.5 Å into the oxide. The other values, with the meta-GGA LAK's and the GGA PBEsol's, are single points on r²SCAN's structures. Each functional's last run had a search for lower electronic states, and a free spin unless a note says otherwise. A hybrid gives the oxide the widest gap of these, and is the least suited to the metal. Against 10 measured barriers for electrons, in stacks with stoichiometric interfaces, HSE06 was 1.34 eV off on average (42% of their size), mostly too low. That failed our check, as it did no better between like cases than predicting no change. Against 8 measured barriers for electrons, in stacks with oxidised interfaces, HSE06 was 0.80 eV off on average (25% of their size), mostly too low. That failed our check, as it did no better between like cases than predicting no change. A defect's shift of the barrier had the measured sign in 9 of 9 cases in HSE06, as a median over sites, though 7 of those medians were under 0.1 eV. No formation energy or size of a shift was checked. The cell is neutral, so any charge on the defect comes from the electrodes, whose Fermi level sets it. Every value is for this cell's 7.5 × 10¹³ defects per cm², with no correction to a lone defect. Inside the oxide that density favours smaller charges, lowers a positive defect's levels and raises a negative one's. No value has vibrations or temperature. At interface 2 the electrode has drawn O outwards, so that the oxide's outer layers there are rebuilt and have O vacancies of their own."], "members": [{"member": "2.0 Å from the electrode's outer plane at interface 1, where O82 had two Hf and one W", "note": "The barrier's shift is this form's, and not the defect's in general. In r²SCAN another form is 0.05 eV higher, and at this cell's density shifts it by +0.00 eV instead of +0.12. In PBEsol the oxide's inner atoms hold a little charge at the Fermi level, in the tails of the electrode's states or in states of their own.", "HSE06": 0.12, "LAK": 0.11, "r²SCAN": 0.12, "PBEsol": 0.1}, {"member": "1.9 Å from the electrode's outer plane at interface 2, where O258 had two Zr and one W", "note": "In PBEsol the oxide's inner atoms hold a little charge at the Fermi level, in the tails of the electrode's states or in states of their own.", "HSE06": -0.08, "LAK": -0.07, "r²SCAN": -0.07, "PBEsol": -0.08}], "agreement": {"margin": 0.02, "all methods": {"on_each_member's_sign": {"agree": 2, "disagree": 0}, "on_each_pair's_order": {"agree": 1, "disagree": 0}}, "LAK against HSE06": {"on_each_member's_sign": {"agree": 2, "disagree": 0}, "on_each_pair's_order": {"agree": 1, "disagree": 0}, "mean_difference": 0.0, "mean_absolute_difference_as_percent_of_the_mean_size": 10.0, "mean_absolute_difference_in_changes_between_members_as_percent_of_their_mean_size": 10.0}, "r²SCAN against HSE06": {"on_each_member's_sign": {"agree": 2, "disagree": 0}, "on_each_pair's_order": {"agree": 1, "disagree": 0}, "mean_difference": 0.005, "mean_absolute_difference_as_percent_of_the_mean_size": 5.0, "mean_absolute_difference_in_changes_between_members_as_percent_of_their_mean_size": 5.0}, "PBEsol against HSE06": {"on_each_member's_sign": {"agree": 2, "disagree": 0}, "on_each_pair's_order": {"agree": 1, "disagree": 0}, "mean_difference": -0.01, "mean_absolute_difference_as_percent_of_the_mean_size": 10.0, "mean_absolute_difference_in_changes_between_members_as_percent_of_their_mean_size": 10.0}}}]}